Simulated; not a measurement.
{"formula": "MnFe3P4", "space_group": "Pm", "property": "magnetic ground state among collinear orders", "method": {"name": "r²SCAN", "program": "dft", "known_error": "On metals of V to Ni other than oxides and halides in our tests, it told rightly whether a magnet has a net moment or is an antiferromagnet in 82 of 96, made strong magnets' net moments 14% too large on average, and gave moments to 13 of 22 that have no magnetic order. Its competing phases and elements may have used one too. Put on one zero, their energies agreed within 0.13 meV per atom in nine of ten, but about one magnetic run in fifty ended in another state."}, "notes": ["The moments are spins alone, and a site's is that within a sphere whose radius is about 0.4 of its atom's shortest bond.", "A label such as Fe1 counts that element's sites, in the structure's order.", "r²SCAN puts the magnetic metals Cr, Fe and Co too low in energy beside many of their compounds, so one that has been made can seem unstable, most of all where that element is among its competing phases.", "Plain r²SCAN's moments in the antiferromagnetic metals that we tested were about right where the measured ones are large, but 1 to 2 μB too high where those are about 2 μB or less. Plain r²SCAN also gives moments, small or large, to many metals that have no magnetic order."], "caution": "Some of these results are doubtful; see the notes after them.", "structure": {"cell": {"a": 5.172, "b": 3.095, "c": 5.765, "beta": 90.12}, "sites": [["Mn", "1a", 0, 0, 0], ["Fe", "1a", 0.4982, 0, 0.0988], ["Fe", "1b", 0.4961, 0.5, 0.5024], ["Fe", "1b", 0.9963, 0.5, 0.6019], ["P", "1a", 0.1919, 0, 0.3703], ["P", "1a", 0.686, 0, 0.7291], ["P", "1b", 0.3109, 0.5, 0.8674], ["P", "1b", 0.802, 0.5, 0.2345]], "relaxed_in": "r²SCAN", "starting_structure": "a calculated one from the Open Quantum Materials Database"}, "values": {"magnetic_order": "antiferromagnetic", "kind_of_order_is_decided_in_this_method": true, "net_moment_μB_per_formula_unit": 0.0, "site_moments_μB": {"Mn": [1.99, -1.99], "Fe1": [0.85, -0.85], "Fe2": [0.87, -0.87], "Fe3": [1.42, -1.42]}, "list_of_orders": [{"order": "the ground state's order (spins opposed in all of the Fe1–Mn pairs at 2.63 Å, all of the Fe2–Fe3 pairs at 2.63 Å, all of the Fe2–Mn pairs at 4.13 Å and 1/3 at 4.15 Å)", "energy_meV_per_magnetic_atom": -50}, {"order": "spins opposed in half of the Fe1–Mn pairs at 2.63 Å, half of the Fe2–Fe3 pairs at 2.63 Å, none of the Fe2–Mn pairs at 4.13 Å and 2/3 at 4.15 Å", "energy_meV_per_magnetic_atom": -48}, {"order": "spins opposed in half of the Fe1–Mn pairs at 2.63 Å, half of the Fe2–Fe3 pairs at 2.63 Å, all of the Fe2–Mn pairs at 4.13 Å and 1/3 at 4.15 Å", "energy_meV_per_magnetic_atom": -48}, {"order": "parallel spins (1.5 μB on Mn and 0.6 μB on Fe)", "energy_meV_per_magnetic_atom": 0}]}, "ground_state": {"method": "r²SCAN", "program": "dft", "energy_above_hull_meV_per_atom": 23}, "notes_on_the_results": {"notes": ["By their coarse meshes of k-points, the list's energies can be several meV off.", "Spins are opposed in all of the Fe1–Mn pairs at 2.64 Å and in all of the Fe2–Fe3 pairs at 2.65 Å.", "This is the lowest state found from 45 collinear starts. The list's distances and energies, per Mn or Fe atom, are from rougher runs with fewer k-points, on the structure relaxed from parallel spins. With the two compared states relaxed and with the full k-points, this state lies 57 meV per Mn or Fe atom below parallel spins. The list leaves out further states, from −44 up."]}}